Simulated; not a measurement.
{"formula": "PtGe", "space_group": "Pnma", "property": "relaxed structure and ground state", "method": {"name": "vdW-DF3-opt2", "program": "VASP 6.6.1", "in_general": "The crystal is relaxed with density functional theory in VASP, a plane-wave PAW code, using vdW-DF3-opt2, a nonlocal van der Waals functional, with spin. DFT starts from a learned potential's guess (PET-MAD or PET-OMat) where that lies near the starting structure, and from the starting structure too where the guess goes far. A few collinear magnetic orders are tried wherever a moment survives, and the relaxation keeps the starting symmetry unless such an order lowers it. All this is at 0 K, for perfectly ordered crystals, without zero-point energy, spin–orbit coupling or a Hubbard U. VASP gives the energies, forces and stresses, and our own optimiser moves the atoms and the cell, with the stress corrected for the finite cutoff."}, "values": {"volume_Å3_per_atom": 16.58, "density_g_per_cm3": 13.41, "formation_energy_eV_per_atom": -0.453, "band_gap_eV": 0.0, "magnetic_order": "none"}, "structure": {"cell": {"a": 5.799, "b": 3.73, "c": 6.132}, "sites": [["Pt", "4c", 0.0001, 0.25, 0.1924], ["Ge", "4c", 0.3131, 0.25, 0.9117]], "relaxed_in": "vdW-DF3-opt2", "starting_structure": "a measured one from the Crystallography Open Database", "before_relaxation": {"space_group": "Pnma", "cell": {"a": 5.719, "b": 3.697, "c": 6.084}, "sites": [["Pt", "4c", 0.0005, 0.25, 0.1908], ["Ge", "4c", 0.315, 0.25, 0.91]]}}, "measured": ["Measured at an unlisted temperature: a = 5.719 Å, b = 3.697 Å and c = 6.084 Å (Graeber et al., Acta Crystallographica B 29, 1991, 1973; COD 2107071). The relaxed volume is 3.1% larger. In the measured cell, the relaxed fractional coordinates put every atom within 0.02 Å of its measured place."], "notes_on_the_results": {"notes": ["Relaxed PtGe: space group Pnma, 8 atoms in the primitive cell, 16.58 Å³ per atom, 13.41 g/cm³", "Neighbours: Pt has 6 Ge at 2.50 to 2.68 Å and 4 Pt (2 at 2.98 and 2 at 3.01 Å). Ge has 6 Pt at 2.50 to 2.68 Å. The shortest Ge–Ge distance is 3.06 Å.", "Formation energy: −0.453 eV per atom, from fcc Pt (space group Fm-3m) and Ge (space group Fd-3m).", "Magnetism: no moments. No lower state came from starting with parallel spins.", "Band gap (vdW-DF3-opt2): none, so it is a metal. Its electrons could fill whole bands, but these overlap the next by at least 1.48 eV. The density of states at the Fermi level, averaged over about 0.1 eV, is 0.26 per eV per atom."]}, "run_times": {"this_calculation": ["VASP, vdW-DF3-opt2 single point, 4 runs (8 atoms): from 46 s (200 k-points, light settings) to 71 s (350 k-points) on 16 vCPUs, summing to 4.0 min.", "The learned potential PET-OMat, finite-difference Hessian to precondition DFT's relaxation, 2 runs (8 atoms): 10 s each on 4 vCPUs (AMD EPYC).", "VASP, vdW-DF3-opt2 relaxation, 2 runs (8 atoms): 3.7 min (350 k-points, 4 steps) and 5.7 min (144 k-points, 3 steps) on 16 vCPUs.", "VASP, vdW-DF3-opt2 single point with band energies (8 atoms, 350 k-points, bands at 176 k-points): 2.3 min on 16 vCPUs (AMD EPYC).", "Together these used 4.2 vCPU-hours."]}}